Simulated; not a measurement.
{"formula": "CrCo", "space_group": "Pm-3m", "property": "plasma frequency and Fermi velocity", "method": {"name": "r²SCAN", "program": "The DFT code and BoltzTraP2 26.3.1", "known_error": "In our tests on 28 metals, its plasma frequencies missed the measured ones by 13% in the median and were mostly too high, most of all in the magnets Fe and FeSn, at 1.7 and 2.6 times the measured."}, "notes": ["BoltzTraP2 interpolated the bands from 693 irreducible k-points. The sums over the Fermi surface are at 300 K, without spin–orbit coupling. The plasma frequency is Drude's, unscreened. All electrons are taken to have one mean free path λ, which isn't calculated. Correlations that make electrons heavier are left out.", "These are the figures of the magnetic order that is given, and can change much with that order.", "The remaining notes are on the crystal's structure and ground state.", "r²SCAN puts the magnetic metals Cr, Fe and Co too low in energy beside many of their compounds, so one that has been made can seem unstable, most of all where that element is among its competing phases.", "r²SCAN can give a metal moments that are too large, or that the real one lacks, and can choose the wrong order."], "caution": "The crystal's structure or ground state is in some doubt; see the notes after the results.", "structure": {"cell": {"a": 2.835}, "sites": [["Cr", "1a", 0, 0, 0], ["Co", "1b", 0.5, 0.5, 0.5]], "relaxed_in": "r²SCAN", "starting_structure": "a calculated one from the Open Quantum Materials Database"}, "values": {"plasma_frequency_eV": 5.53, "rms_fermi_velocity_1e5_m_per_s": 4.72, "resistivity_times_mean_free_path_1e-16_ohm_m2": 8.02, "spin_polarisation_of_current_percent": 77}, "ground_state": {"method": "r²SCAN", "program": "dft", "energy_above_hull_meV_per_atom": 179, "magnetic_order": "ferromagnetic"}, "notes_on_the_results": {"notes": ["The mean plasma frequency is 5.20 eV for the majority spin and 1.88 eV for the minority spin, which add in squares. In these sums the two spins have 0.54 and 0.06 states per eV and atom, with root-mean-square velocities of 4.67 and 5.16 × 10⁵ m/s. With one relaxation time, the current's spin polarisation is 77%, in favour of the majority spin.", "The remaining notes are on the crystal's structure and ground state.", "The crystal's relaxation moved far from the starting structure.", "The crystal's relaxation began in space group P4/mmm with 2 atoms in the primitive cell, and ended within 0.03 Å of the higher symmetry of space group Pm-3m."]}, "run_times": {"this_property": ["r²SCAN single point with band energies, 3 runs (2 atoms, 9,216 k-points, spin-polarised): from 21 s (bands at 693 k-points) to 32 s (bands at 320 k-points) on 4 vCPUs (Intel Xeon), summing to 77 s.", "BoltzTraP2, band interpolation and Boltzmann transport, 2 runs (2 atoms, 8 bands): 14 s (292 irreducible k-points) and 18 s (693 irreducible k-points) on 4 vCPUs (AMD EPYC).", "Together these used 7.3 vCPU-minutes."]}}